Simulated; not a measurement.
{"formula": "Pt5AgP2", "space_group": "Immm", "property": "relaxed structure and formation energy", "method": {"name": "r²SCAN", "program": "our DFT code", "known_error": "On compounds other than oxides and halides in our tests, it missed measured formation enthalpies by 0.06 eV per atom and volumes by 1.6% on average. Its competing phases and elements may have used any of our builds. Put on one zero, their energies agreed within 0.13 meV per atom in nine of ten, but about one magnetic run in fifty ended in another state."}, "notes": ["A learned potential took the relaxation's first steps, and DFT finished it. No distortion of lower symmetry was looked for, except any that an order of spins or orbitals brings, so the crystal may be unstable against one.", "The values with spin–orbit coupling rest on a further run, with no atom moved. All the others leave it out. In our tests on six compounds, our DFT code and VASP differed by 0.01 eV per atom on average in the coupling's effect on the formation energy.", "The hull is built from a list of measured and predicted phases of these elements, in the same method. Most of those were relaxed by a learned potential and then loosely by DFT, which in a few left the potential's cell as it was.", "In our tests the cohesive energies of 22 transition metals missed by 0.4 eV per atom on average, and a compound carries its elements' errors in proportion.", "The states at the Fermi level are averaged over about 0.1 eV.", "A label such as Pt1 counts that element's sites, in the structure's order.", "The formation energy is relative to fcc Pt, fcc Ag and black P (measured enthalpies usually start from red P or else from white P, which lies higher).", "Our list of phases has no other structure of this formula, so none was compared."], "structure": {"cell": {"a": 3.692, "b": 6.847, "c": 10.053}, "sites": [["Pt", "2a", 0, 0, 0], ["Pt", "8l", 0, 0.2657, 0.3583], ["Ag", "2d", 0.5, 0, 0.5], ["P", "4i", 0, 0, 0.2289]], "relaxed_in": "r²SCAN", "before_relaxation": {"source": "a calculated one from the Alexandria database", "space_group": "Immm", "cell": {"a": 3.672, "b": 6.917, "c": 10.191}, "sites": [["Pt", "2a", 0, 0, 0], ["Pt", "8l", 0, 0.265, 0.3585], ["Ag", "2d", 0.5, 0, 0.5], ["P", "4i", 0, 0, 0.2279]]}}, "values": {"formation_energy_eV_per_atom": -0.303, "energy_above_hull_meV_per_atom": 86, "cohesive_energy_eV_per_atom": 5.06, "band_gap_eV": 0.0, "states_at_fermi_level_per_eV_per_atom": 0.46, "unenhanced_sommerfeld_coefficient_mJ_per_K2_per_mol_of_atoms": 1.08, "density_g_per_cm3": 14.96, "volume_Å3_per_atom": 15.89, "magnetic_order": "none", "formation_energy_with_spin_orbit_eV_per_atom": -0.268, "band_gap_with_spin_orbit_eV": 0.0, "states_at_fermi_level_with_spin_orbit_per_eV_per_atom": 0.52, "dimensions_of_bonding": 3, "is_polar": false, "nearest_neighbours_Å": {"Pt–P": 2.24, "Pt–Ag": 2.96}, "neighbours": {"Pt1": "2 P at 2.30 Å (180° apart), 8 Pt at 2.83 Å and 2 Ag at 3.42 Å", "Pt2": "3 P (1 at 2.24 and 2 at 2.60 Å), 5 Pt (2 at 2.83, 1 at 2.85 and 2 at 2.86 Å) and 2 Ag at 2.96 Å", "Ag": "10 Pt (8 at 2.96 and 2 at 3.42 Å) and 4 P at 3.29 Å", "P": "7 Pt (2 at 2.24, 1 at 2.30 and 4 at 2.60 Å) and 2 Ag at 3.29 Å"}, "shortest_distances_of_other_pairs_Å": {"Ag–Ag": 3.69}, "lowest_mixture_of_other_formulas": [{"formula": "Pt5P2", "space_group": "C2/c", "share_of_atoms": 0.844, "formation_energy_eV_per_atom": -0.445, "structure_is_from": "the Materials Project"}, {"formula": "PtAg7", "space_group": "Fm-3m", "share_of_atoms": 0.143, "formation_energy_eV_per_atom": -0.026, "structure_is_from": "Alexandria"}, {"formula": "PtP2", "space_group": "Pa-3", "share_of_atoms": 0.013, "formation_energy_eV_per_atom": -0.794, "structure_is_from": "the Materials Project"}], "energy_above_that_mixture_meV_per_atom": 86}, "notes_on_the_results": {"notes": ["Through its 2 P, Pt1 shares corners with 12 Pt (Pt–P–Pt 70 to 126°) and 4 Ag. Through its 3 P, Pt2 shares edges with 3 Pt and 1 Ag, and corners with 12 Pt (Pt–P–Pt 70 to 141°) and 4 Ag. Through its 4 P, Ag shares edges with 4 Pt and 2 Ag, and corners with 20 Pt.", "No lower state came from starting with parallel spins."]}, "run_times": {"relaxation_and_ground_state": ["The learned potential PET-MAD, first guess at the structure, which DFT may not use (8 atoms): 9 s on 4 vCPUs (AMD EPYC).", "Our DFT code, r²SCAN single point, 5 runs (8 atoms): from 14 s (72 k-points, spin-polarised) to 30 s (675 k-points) on 4 vCPUs (Intel Xeon), summing to 1.9 min.", "Our DFT code, r²SCAN relaxation, 2 runs (8 atoms): 9 s (288 k-points, 7 steps) and 10 s (675 k-points, 6 steps) on 16 vCPUs (AMD EPYC).", "Our DFT code, r²SCAN single point with band energies (8 atoms, 384 k-points, bands at 286 k-points): 20 s on 16 vCPUs (Intel Xeon).", "Our DFT code, r²SCAN single point with density of states (8 atoms, 135 k-points, 1,080-point k-mesh for the density of states): 46 s on 4 vCPUs (Intel Xeon).", "Our DFT code, r²SCAN+SOC single point with density of states (8 atoms, 135 k-points, 1,080-point k-mesh for the density of states): 13 s on 16 vCPUs (AMD EPYC).", "Together these used 25 vCPU-minutes."]}}